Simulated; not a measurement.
{"material": "amorphous SiO₂/largely crystalline HfO₂ with an oxide layer of 50% Bi and 50% Ge", "family": "dipole layers between amorphous silica and largely crystalline hafnia", "design": {"dopant": "Ge", "codopant": "Bi", "share": 50}, "added_cations_1e14_per_cm2": {"Bi": 3.63, "Ge": 3.63}, "method": "Learned potentials made this structure. NEP89 quenched the two films, and PET-MAD relaxed them, and then, with every mass set to 25 u, melted the middle of the stack at 5000 K, held it at 3200 K for 4.5 ps, cooled it to 1400 K in 9 ps and then to 100 K, and relaxed it. r²SCAN at 500 eV (PAW, Γ point, dipole correction) then relaxed it for up to 12 steps, towards 0.12 eV/Å. Atoms tagged 0 stayed where the potentials put them, and those tagged 2 moved as one body. The undoped stacks' and crystalline oxides' values were calculated beforehand in the DFT code, with the same PAW files. A threshold shift is the vacuum step of a blank, which is the same stack with a layer of HfO₂, less this stack's.", "check_against_measurements": "This method missed its check: for six elements, differences between mean shifts were 0.32 V off, where 0.25 was allowed and predicting no change gives 0.44. That supports a large change's direction, and not its size. The other quantities are unchecked. No measured shift was compared for Bi. No measured shift was compared for Ge.", "limits": "There is no silicon channel, gate metal or fixed charge, and the layer was put at the interface by hand. The potentials have no explicit long-range electrostatics. PET-MAD's energies favour large dipoles more than r²SCAN's do, so it probably exaggerates differences between layers. The slab's free faces can set its gap. The melt's height is fixed by an assumed volume for each oxide, which the added thickness mostly repeats.", "note": "This is one small glass. Its step scatters from glass to glass by 0.6 to 1.2 V, depending on the layer, so only the mean of many is a prediction. A state's shares are as the DFT code divides it among the atoms, and another division would give other shares.", "zero_of_the_shifts": "The blank only adds HfO₂ to HfO₂, which should shift nothing, yet its vacuum step lies 0.26 ± 0.05 V from that of the stack with no layer, for an unknown cause. So the zero of these shifts is unsure by about that much, and those from the blank were mostly more negative than the measured ones.", "threshold_shift_of_all_cells_V": {"mean": -0.493, "standard_error": 0.067, "cells": 128, "mean_from_the_stack_with_no_layer": -0.228}, "r2SCAN": {"vacuum_step_hafnia_less_silica_eV": -1.322, "slab_gap_eV": 3.94, "highest_filled_state_shares": {"O": 0.83, "Si": 0.03, "Hf": 0.02, "Bi": 0.12, "Ge": 0.01}, "lowest_empty_state_shares": {"O": 0.45, "Si": 0.01, "Hf": 0.2, "Bi": 0.28, "Ge": 0.05}, "threshold_shift_V": 0.032, "largest_force_left_eV_per_angstrom": 0.111, "dopants": {"Bi": {"effective_coordination_number": 4.61, "oxygen_bond_angstrom": 2.274, "share_of_its_oxygens_on_Si": 0.26, "share_of_its_oxygens_on_Hf": 0.68}, "Ge": {"effective_coordination_number": 3.98, "oxygen_bond_angstrom": 1.766, "share_of_its_oxygens_on_Si": 0.31, "share_of_its_oxygens_on_Hf": 0.56}}, "Si_O_Si_bridges": 43, "oxygens_on_one_Si": 10, "O_O_bonds": 0}, "structure_from_the_learned_potentials": {"cell_angstrom": [10.5, 10.5, 29.0], "elements": "O O O Si O Si Si Si Si O O O Si O O Si O O Si O Si O O Si O Si O Si O Si O O O O O Si O O Si O Si O O O O O O Si O O O O O O O Si O Si Si Si Si O Si O O O O O Si O O O O Hf O Hf Hf O O O O O O O O O Hf Hf O O O Hf O Hf O O O O Hf O Hf O O O Hf O Hf Hf O O O O Hf Hf Hf O Hf Hf O Hf O O O Hf Hf Hf O O O Hf O Hf O O O O O O O O Hf O O O Bi O O O O O O O O O O O O Ge Ge Bi O O Ge Bi Bi Ge", "tags": "1010011110010111110000110000100011111101010100100001000111101011010101002212212212222111212111222221221121112122122111121111221212211121211112221111111111111111111111", "positions_angstrom": [[2.513, 4.986, 10.315], [8.64, 5.703, 7.434], [2.291, 9.838, 9.001], [5.654, 4.928, 6.624], [6.681, 10.021, 8.734], [6.188, 1.035, 9.091], [2.122, 4.736, 11.893], [1.675, 7.57, 11.932], [1.466, 4.737, 9.085], [6.353, 4.644, 8.071], [8.553, 8.902, 7.316], [1.31, 3.306, 11.884], [1.719, 0.686, 8.415], [8.146, 2.607, 14.097], [8.555, 7.729, 12.411], [8.741, 0.72, 10.717], [5.019, 1.189, 10.212], [9.786, 1.875, 11.103], [2.967, 1.622, 5.846], [2.766, 3.223, 5.535], [8.082, 9.222, 8.813], [2.188, 3.916, 7.904], [7.806, 7.964, 9.806], [0.59, 2.617, 10.593], [8.873, 7.211, 5.287], [7.969, 4.474, 8.281], [9.904, 9.843, 5.275], [2.728, 4.519, 6.488], [8.992, 4.553, 12.439], [0.227, 0.651, 5.816], [0.451, 7.987, 6.656], [4.494, 1.259, 5.352], [6.484, 3.7, 11.943], [9.199, 10.148, 9.57], [8.229, 4.335, 9.852], [2.733, 8.339, 9.261], [1.477, 1.6, 9.721], [5.979, 8.197, 11.864], [8.563, 2.838, 5.893], [3.62, 1.925, 12.477], [8.208, 5.837, 5.863], [7.492, 1.516, 10.012], [2.876, 1.287, 7.44], [6.176, 1.067, 12.768], [8.455, 3.114, 7.507], [5.592, 3.574, 5.759], [1.222, 6.047, 12.324], [9.53, 8.482, 6.102], [0.432, 0.506, 7.432], [6.58, 5.996, 5.816], [1.726, 0.815, 5.154], [1.643, 7.774, 10.326], [4.114, 5.325, 6.75], [0.811, 6.047, 8.443], [7.326, 1.817, 5.478], [7.376, 7.565, 11.322], [4.182, 10.019, 12.001], [4.767, 1.027, 11.861], [4.431, 8.527, 11.549], [1.43, 6.865, 7.191], [6.648, 1.955, 14.047], [1.761, 5.754, 6.04], [7.745, 4.542, 11.385], [0.242, 3.853, 9.62], [8.563, 4.352, 5.207], [3.276, 7.67, 12.352], [5.712, 1.647, 7.591], [4.191, 8.261, 9.956], [5.797, 2.002, 6.02], [8.685, 10.378, 12.122], [2.737, 7.598, 7.821], [9.898, 2.016, 5.512], [8.16, 3.034, 22.033], [9.633, 10.033, 23.417], [3.48, 1.826, 16.245], [9.635, 3.034, 23.418], [1.796, 8.283, 22.314], [8.731, 7.026, 18.251], [0.429, 4.782, 23.785], [2.909, 6.533, 22.03], [6.689, 8.063, 20.181], [5.63, 6.535, 21.836], [8.488, 1.285, 23.846], [3.237, 4.784, 23.844], [8.158, 6.537, 22.034], [0.68, 5.701, 17.928], [2.6, 4.671, 18.576], [8.116, 1.26, 18.513], [0.428, 8.284, 23.788], [7.074, 9.821, 18.427], [5.629, 10.034, 21.836], [2.903, 1.387, 18.311], [9.547, 10.352, 17.8], [0.002, 6.58, 19.655], [0.383, 3.033, 21.83], [5.677, 1.283, 23.793], [2.911, 3.034, 22.029], [8.489, 8.286, 23.846], [4.383, 3.032, 23.42], [4.253, 1.344, 19.883], [7.046, 1.285, 22.321], [3.236, 1.284, 23.843], [6.422, 1.367, 15.564], [4.066, 7.782, 16.479], [7.048, 4.784, 22.32], [6.805, 1.316, 20.151], [2.896, 8.522, 18.029], [0.307, 10.142, 19.64], [0.38, 10.032, 21.831], [6.702, 4.735, 20.092], [0.381, 6.534, 21.831], [8.49, 4.786, 23.845], [5.35, 10.095, 19.675], [7.044, 8.285, 22.323], [1.798, 4.782, 22.314], [6.532, 2.677, 17.981], [5.214, 2.825, 16.327], [0.225, 9.803, 16.174], [9.386, 4.876, 19.833], [4.38, 10.033, 23.421], [1.408, 8.294, 19.844], [3.319, 4.63, 12.945], [1.366, 4.836, 20.218], [4.958, 6.538, 19.865], [1.797, 1.284, 22.314], [9.634, 6.534, 23.417], [9.426, 8.57, 20.034], [5.678, 4.783, 23.79], [1.578, 1.224, 20.15], [4.381, 6.532, 23.42], [5.632, 3.033, 21.836], [5.415, 3.09, 19.758], [4.198, 8.468, 19.852], [0.461, 3.686, 14.528], [3.236, 8.284, 23.842], [5.465, 4.924, 15.834], [0.428, 1.284, 23.785], [1.174, 0.553, 15.096], [9.161, 2.927, 18.143], [4.09, 4.695, 20.114], [0.02, 3.084, 19.698], [2.908, 10.034, 22.03], [8.157, 10.035, 22.033], [5.676, 8.284, 23.795], [5.356, 4.976, 13.294], [4.136, 10.189, 18.019], [5.429, 3.089, 14.246], [3.204, 6.595, 18.706], [9.037, 5.214, 15.389], [7.032, 6.008, 11.331], [4.094, 3.236, 18.152], [9.487, 1.251, 19.999], [5.743, 6.224, 18.049], [1.597, 10.29, 17.976], [2.967, 5.154, 16.549], [0.701, 8.662, 12.628], [9.48, 9.215, 14.713], [9.506, 9.069, 12.99], [9.273, 3.99, 14.124], [2.28, 2.173, 14.302], [1.472, 2.95, 18.276], [1.225, 8.135, 16.649], [4.515, 6.134, 16.707], [7.907, 4.873, 18.159], [0.75, 5.911, 15.812], [7.986, 8.41, 19.036]]}, "structure_after_r2SCAN": {"cell_angstrom": [10.5, 10.5, 29.0], "elements": "O O O Si O Si Si Si Si O O O Si O O Si O O Si O Si O O Si O Si O Si O Si O O O O O Si O O Si O Si O O O O O O Si O O O O O O O Si O Si Si Si Si O Si O O O O O Si O O O O Hf O Hf Hf O O O O O O O O O Hf Hf O O O Hf O Hf O O O O Hf O Hf O O O Hf O Hf Hf O O O O Hf Hf Hf O Hf Hf O Hf O O O Hf Hf Hf O O O Hf O Hf O O O O O O O O Hf O O O Bi O O O O O O O O O O O O Ge Ge Bi O O Ge Bi Bi Ge", "tags": "1010011110010111110000110000100011111101010100100001000111101011010101002212212212222111212111222221221121112122122111121111221212211121211112221111111111111111111111", "positions_angstrom": [[2.427, 4.989, 10.308], [8.64, 5.703, 7.434], [2.314, 9.851, 9.005], [5.654, 4.928, 6.624], [6.681, 10.021, 8.734], [6.154, 1.022, 9.077], [1.972, 4.769, 11.858], [1.596, 7.6, 11.902], [1.423, 4.717, 9.054], [6.353, 4.644, 8.071], [8.553, 8.902, 7.316], [1.103, 3.383, 11.81], [1.719, 0.686, 8.415], [8.065, 2.264, 14.051], [8.534, 7.568, 12.173], [8.673, 0.708, 10.682], [4.974, 1.135, 10.183], [9.743, 1.825, 11.097], [2.967, 1.622, 5.846], [2.766, 3.223, 5.535], [8.082, 9.222, 8.813], [2.188, 3.916, 7.904], [7.723, 7.923, 9.706], [0.487, 2.61, 10.513], [8.873, 7.211, 5.287], [7.969, 4.474, 8.281], [9.904, 9.843, 5.275], [2.728, 4.519, 6.488], [8.64, 4.427, 12.429], [0.227, 0.651, 5.816], [0.451, 7.987, 6.656], [4.494, 1.259, 5.352], [6.187, 3.632, 11.665], [9.195, 10.137, 9.562], [8.226, 4.303, 9.837], [2.717, 8.341, 9.252], [1.443, 1.594, 9.721], [5.932, 8.181, 11.838], [8.563, 2.838, 5.893], [3.508, 1.942, 12.394], [8.208, 5.837, 5.863], [7.454, 1.533, 9.984], [2.876, 1.287, 7.44], [6.013, 0.973, 12.772], [8.455, 3.114, 7.507], [5.592, 3.574, 5.759], [1.096, 6.089, 12.284], [9.53, 8.482, 6.102], [0.432, 0.506, 7.432], [6.58, 5.996, 5.816], [1.726, 0.815, 5.154], [1.595, 7.806, 10.301], [4.114, 5.325, 6.75], [0.811, 6.047, 8.443], [7.326, 1.817, 5.478], [7.26, 7.482, 11.192], [4.052, 9.995, 11.946], [4.643, 1.006, 11.816], [4.374, 8.506, 11.542], [1.43, 6.865, 7.191], [6.495, 1.826, 14.057], [1.761, 5.754, 6.04], [7.502, 4.461, 11.27], [0.175, 3.813, 9.498], [8.563, 4.352, 5.207], [3.198, 7.65, 12.339], [5.712, 1.647, 7.591], [4.162, 8.207, 9.954], [5.797, 2.002, 6.02], [8.524, 10.318, 12.04], [2.737, 7.598, 7.821], [9.898, 2.016, 5.512], [7.385, 3.166, 21.573], [8.859, 10.165, 22.957], [2.924, 1.881, 15.789], [8.86, 3.165, 22.957], [1.021, 8.415, 21.854], [8.055, 7.183, 17.75], [-0.345, 4.913, 23.325], [2.134, 6.665, 21.57], [5.977, 8.173, 19.713], [4.856, 6.667, 21.376], [7.714, 1.416, 23.386], [2.462, 4.915, 23.384], [7.383, 6.668, 21.573], [-0.033, 5.799, 17.507], [1.855, 4.798, 18.128], [7.366, 1.387, 17.986], [-0.346, 8.416, 23.328], [6.357, 9.937, 17.969], [4.854, 10.165, 21.376], [2.191, 1.516, 17.937], [8.832, 10.449, 17.382], [-0.728, 6.72, 19.213], [-0.392, 3.164, 21.369], [4.903, 1.414, 23.332], [2.137, 3.165, 21.569], [7.714, 8.417, 23.386], [3.608, 3.164, 22.96], [3.518, 1.49, 19.469], [6.272, 1.416, 21.861], [2.461, 1.416, 23.383], [6.096, 1.36, 15.583], [3.363, 7.932, 16.016], [6.273, 4.916, 21.859], [6.067, 1.436, 19.67], [2.247, 8.65, 17.607], [-0.446, 10.27, 19.224], [-0.395, 10.164, 21.37], [5.915, 4.923, 19.659], [-0.394, 6.666, 21.371], [7.715, 4.918, 23.385], [4.648, 10.232, 19.225], [6.27, 8.416, 21.863], [1.024, 4.913, 21.854], [5.836, 2.914, 17.622], [4.639, 2.896, 15.98], [-0.396, 9.861, 15.89], [8.637, 5.002, 19.356], [3.605, 10.164, 22.96], [0.676, 8.402, 19.452], [3.129, 4.58, 12.93], [0.619, 4.963, 19.762], [4.269, 6.633, 19.396], [1.022, 1.415, 21.853], [8.859, 6.666, 22.957], [8.678, 8.693, 19.598], [4.903, 4.914, 23.33], [0.829, 1.365, 19.708], [3.606, 6.664, 22.96], [4.858, 3.164, 21.375], [4.674, 3.266, 19.331], [3.505, 8.59, 19.391], [0.099, 3.812, 14.488], [2.461, 8.415, 23.382], [4.666, 4.971, 15.442], [-0.346, 1.416, 23.325], [0.541, 0.534, 14.721], [8.456, 3.042, 17.637], [3.323, 4.819, 19.663], [-0.732, 3.21, 19.225], [2.133, 10.165, 21.57], [7.383, 10.166, 21.573], [4.902, 8.415, 23.335], [5.167, 4.978, 13.082], [3.457, 10.356, 17.577], [5.498, 3.153, 14.116], [2.52, 6.71, 18.237], [8.369, 5.048, 15.261], [6.829, 5.949, 11.158], [3.368, 3.365, 17.68], [8.734, 1.381, 19.505], [5.026, 6.37, 17.556], [0.912, 10.403, 17.604], [2.188, 5.336, 16.092], [0.585, 8.677, 12.584], [9.01, 8.97, 14.493], [9.339, 8.963, 12.812], [8.885, 3.842, 14.09], [1.762, 2.084, 13.959], [0.758, 3.06, 17.836], [0.604, 8.211, 16.365], [3.761, 6.271, 16.261], [7.261, 5.016, 17.602], [0.12, 6.063, 15.417], [7.267, 8.529, 18.558]]}, "run_times": ["melt and quench of 2 cells with the learned potential PET-MAD, 64 runs (166 atoms): 2,166 to 7,622 s each on 4 vCPUs (AMD EPYC, Intel Xeon).", "r²SCAN relaxation, 128 runs (166 atoms): 136 to 1,329 s each on 16 vCPUs (AMD EPYC, Intel Xeon).", "HSE06 single point, 4 runs (166 atoms): 404 to 640 s each on 16 vCPUs (AMD EPYC, Intel Xeon)."]}